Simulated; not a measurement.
{"formula": "LaAu3In", "space_group": "Cmcm", "property": "electric field gradients and quadrupole couplings", "method": {"name": "r²SCAN", "program": "dft", "known_error": "These runs use's own PAW data, which differ from the ground state's."}, "notes": ["The gradients are for atoms at rest. Vzz is the tensor's principal value of largest size. A coupling is the size of eQVzz/h, for the isotope's tabulated quadrupole moment Q (Stone, IAEA, INDC(NDS)-0833, 2021). A site's number counts its element's sites in the structure's order.", "Spin–orbit coupling is left out, which can move the gradients at and beside Au and In. In our tests it moved some heavy elements' by next to nothing, and Bi's in Bi₂Se₃ by over half."], "caution": "Some of these results are doubtful; see the notes after them.", "values": {"sites": {"La": {"Vzz_1e21_V_per_m2": -4.39, "asymmetry": 0.3, "isotope": "139La", "quadrupole_coupling_size_MHz": 21.9, "highest_NQR_line_MHz": 4.64}, "Au1": {"Vzz_1e21_V_per_m2": 26.2, "asymmetry": 0.97, "isotope": "197Au", "quadrupole_coupling_size_MHz": 347, "highest_NQR_line_MHz": 199}, "Au2": {"Vzz_1e21_V_per_m2": 37.5, "asymmetry": 0.73, "Vzz_axis": "along a", "isotope": "197Au", "quadrupole_coupling_size_MHz": 495, "highest_NQR_line_MHz": 269}, "Au3": {"Vzz_1e21_V_per_m2": 19.9, "asymmetry": 0.29, "Vzz_axis": "along a", "isotope": "197Au", "quadrupole_coupling_size_MHz": 264, "highest_NQR_line_MHz": 134}, "In": {"Vzz_1e21_V_per_m2": -9.15, "asymmetry": 0.14, "isotope": "115In", "quadrupole_coupling_size_MHz": 171, "highest_NQR_line_MHz": 28.4}}}, "structure": {"cell": {"a": 3.811, "b": 27.567, "c": 4.422}, "sites": [["La", "4c", 0, 0.0788, 0.25], ["Au", "4c", 0, 0.3715, 0.25], ["Au", "4c", 0, 0.4709, 0.25], ["Au", "4c", 0, 0.6921, 0.25], ["In", "4c", 0, 0.7918, 0.25]], "relaxed_in": "r²SCAN", "starting_structure": "a calculated one from the Alexandria database"}, "ground_state": {"method": "r²SCAN", "program": "dft", "energy_above_hull_meV_per_atom": 57, "magnetic_order": "none"}, "notes_on_the_results": {"notes": ["By Löwdin's projections in the DFT code, Au1's d orbitals hold 9.63 electrons, and dxy + dx²−y² − (dxz + dyz)/2 − dz² is −0.01, with z along the axis of Vzz; Au2's d orbitals hold 9.64 electrons, and dxy + dx²−y² − (dxz + dyz)/2 − dz² is −0.02, with z along the axis of Vzz; Au3's d orbitals hold 9.67 electrons, and dxy + dx²−y² − (dxz + dyz)/2 − dz² is −0.02, with z along the axis of Vzz. These counts move charge from anions to cations, so they compare only between sites with like neighbours, and to about 0.03 electron. A positive imbalance makes Vzz more positive, but uneven p orbitals, which aren't counted, often outweigh it.", "The gradient at Au1, Au2 and Au3 is less sure than the known error says. Those of linear gold(I) were 11 to 38% too small, and those of square-planar gold(III) up to 1.9 mm/s off, most of all where the measured one is near zero.", "At La and In, a coarser mesh of k-points may change the gradient by up to a quarter, or by 0.04 × 10²¹ V/m² where it is small.", "Where the asymmetry is near 1, Vzz's sign and axis say little."]}, "run_times": {"this_property": ["r²SCAN single point with electric field gradients (10 atoms, 2,375 k-points): 80 s on 16 vCPUs (Intel Xeon).", "r²SCAN single point with electric field gradients on a coarser k-mesh as a check (10 atoms, 960 k-points): 2.2 min on 4 vCPUs (Intel Xeon).", "r²SCAN single point (10 atoms, 495 k-points): 10 s on 16 vCPUs (AMD EPYC).", "Together these used 33 vCPU-minutes."]}}